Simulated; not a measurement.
{"material": "amorphous SiO₂/largely crystalline HfO₂ with an oxide layer of 75% Pb and 25% Sc", "family": "dipole layers between amorphous silica and largely crystalline hafnia", "design": {"dopant": "Sc", "codopant": "Pb", "share": 75}, "added_cations_1e14_per_cm2": {"Pb": 5.44, "Sc": 1.81}, "method": "Learned potentials made this structure. NEP89 quenched the two films, and PET-MAD relaxed them, and then, with every mass set to 25 u, melted the middle of the stack at 5000 K, held it at 3200 K for 4.5 ps, cooled it to 1400 K in 9 ps and then to 100 K, and relaxed it. r²SCAN at 500 eV (PAW, Γ point, dipole correction) then relaxed it for up to 12 steps, towards 0.12 eV/Å. Atoms tagged 0 stayed where the potentials put them, and those tagged 2 moved as one body. The undoped stacks' and crystalline oxides' values were calculated beforehand in the DFT code, with the same PAW files. A threshold shift is the vacuum step of a blank, which is the same stack with a layer of HfO₂, less this stack's.", "check_against_measurements": "This method missed its check: for six elements, differences between mean shifts were 0.32 V off, where 0.25 was allowed and predicting no change gives 0.44. That supports a large change's direction, and not its size. The other quantities are unchecked. No measured shift was compared for Pb. Measured with Sc alone, in other stacks: −0.05 V for a whole film of its oxide, with fixed charge taken out (Adachi et al., ECS Transactions 11(4), 157, 2007).", "limits": "There is no silicon channel, gate metal or fixed charge, and the layer was put at the interface by hand. The potentials have no explicit long-range electrostatics. PET-MAD's energies favour large dipoles more than r²SCAN's do, so it probably exaggerates differences between layers. The slab's free faces can set its gap. The melt's height is fixed by an assumed volume for each oxide, which the added thickness mostly repeats.", "note": "This is one small glass. Its step scatters from glass to glass by 0.6 to 1.2 V, depending on the layer, so only the mean of many is a prediction. A state's shares are as the DFT code divides it among the atoms, and another division would give other shares.", "zero_of_the_shifts": "The blank only adds HfO₂ to HfO₂, which should shift nothing, yet its vacuum step lies 0.26 ± 0.05 V from that of the stack with no layer, for an unknown cause. So the zero of these shifts is unsure by about that much, and those from the blank were mostly more negative than the measured ones.", "threshold_shift_of_all_cells_V": {"mean": -0.781, "standard_error": 0.069, "cells": 127, "mean_from_the_stack_with_no_layer": -0.507}, "r2SCAN": {"vacuum_step_hafnia_less_silica_eV": -1.083, "slab_gap_eV": 3.404, "highest_filled_state_shares": {"O": 0.93, "Si": 0.0, "Hf": 0.05, "Pb": 0.01, "Sc": 0.0}, "lowest_empty_state_shares": {"O": 0.37, "Si": 0.01, "Hf": 0.04, "Pb": 0.37, "Sc": 0.21}, "threshold_shift_V": 0.349, "largest_force_left_eV_per_angstrom": 0.088, "dopants": {"Pb": {"effective_coordination_number": 3.61, "oxygen_bond_angstrom": 2.378, "share_of_its_oxygens_on_Si": 0.48, "share_of_its_oxygens_on_Hf": 0.57}, "Sc": {"effective_coordination_number": 4.49, "oxygen_bond_angstrom": 2.029, "share_of_its_oxygens_on_Si": 0.7, "share_of_its_oxygens_on_Hf": 0.3}}, "Si_O_Si_bridges": 40, "oxygens_on_one_Si": 16, "O_O_bonds": 0}, "structure_from_the_learned_potentials": {"cell_angstrom": [10.5, 10.5, 30.0], "elements": "O O Si O O O O O O O Si O O O Si Si O O Si Si O O Si Si O O Si O Si Si O Si Si Si Si Si O Si Si O Si O Si O O O O O Si O O O O O O Si O O O O O O O Si O O Si O O O O O O Hf Hf Hf O O O Hf O O O O O Hf O O O Hf Hf Hf O O O Hf O O O O O Hf O O O O O O O Hf O O O O Hf O Hf O O Hf Hf O O O Hf O O O O O Hf O Hf Hf Hf Hf O Hf O O O Hf O Hf Pb O Pb O O O O Pb O Sc O O Pb Sc Pb O Pb", "tags": "10100010110100101111011010000011100011111111101011110000100000100001011122112221211122111112122221211212212122121111121221112222222111121112222111111111111111111", "positions_angstrom": [[6.087, 6.631, 10.596], [10.096, 2.97, 6.37], [1.154, 8.531, 10.882], [10.276, 7.886, 8.493], [8.275, 9.634, 7.849], [0.673, 5.413, 7.611], [0.22, 4.417, 11.209], [6.567, 9.819, 5.704], [1.265, 6.943, 10.191], [9.605, 2.308, 13.547], [7.968, 6.648, 6.718], [3.401, 7.779, 14.333], [10.433, 0.871, 7.914], [6.603, 4.826, 8.711], [3.07, 8.397, 15.779], [10.237, 1.318, 6.359], [7.117, 1.958, 12.734], [9.012, 0.325, 11.825], [6.367, 3.453, 12.896], [2.726, 7.387, 12.926], [8.426, 7.992, 5.863], [3.612, 1.913, 11.402], [5.068, 2.806, 17.324], [3.906, 7.888, 8.269], [3.791, 6.612, 11.905], [9.047, 0.356, 5.735], [1.273, 0.52, 8.745], [5.052, 3.951, 6.889], [8.095, 9.594, 6.236], [8.754, 8.41, 8.801], [6.271, 4.18, 11.443], [4.891, 7.586, 11.087], [3.156, 2.622, 10.0], [2.573, 0.771, 6.205], [4.541, 2.48, 7.34], [5.128, 10.182, 6.37], [2.315, 8.678, 12.008], [8.715, 1.832, 12.287], [8.888, 9.219, 11.781], [9.56, 8.192, 17.03], [6.801, 5.225, 10.289], [3.236, 7.301, 16.943], [3.461, 2.437, 12.927], [2.917, 4.188, 10.101], [1.55, 6.337, 13.118], [2.347, 10.496, 7.641], [4.869, 3.109, 13.41], [4.578, 6.407, 8.12], [9.442, 4.043, 10.35], [8.794, 2.703, 10.952], [8.34, 8.792, 10.305], [8.406, 5.294, 10.48], [7.896, 7.128, 8.288], [5.435, 1.147, 7.052], [3.135, 2.264, 6.544], [9.962, 4.317, 7.332], [7.164, 4.174, 14.11], [4.354, 2.448, 8.946], [2.32, 7.533, 8.03], [6.473, 6.124, 6.361], [8.878, 5.3, 6.608], [1.109, 0.936, 5.524], [4.146, 8.294, 9.811], [0.96, 6.769, 8.505], [9.624, 3.639, 8.778], [4.681, 8.892, 7.255], [5.628, 5.337, 7.512], [1.812, 1.83, 9.499], [3.78, 10.468, 5.446], [10.335, 8.514, 11.808], [2.324, 3.598, 12.942], [1.13, 9.788, 9.846], [5.755, 5.765, 22.544], [7.01, 2.263, 24.125], [8.437, 4.205, 18.946], [6.075, 2.22, 20.51], [8.478, 5.767, 22.73], [5.756, 2.264, 22.543], [5.718, 0.514, 24.5], [8.718, 7.597, 19.057], [5.716, 7.52, 24.499], [2.28, 5.878, 19.711], [6.456, 3.59, 17.037], [9.833, 5.878, 18.709], [0.463, 4.016, 24.492], [9.594, 7.515, 23.018], [6.751, 8.638, 15.79], [9.644, 4.123, 20.653], [6.934, 4.16, 20.456], [2.91, 0.831, 15.885], [8.645, 0.458, 19.439], [7.012, 9.262, 24.125], [7.715, 2.239, 19.087], [3.23, 2.266, 22.739], [5.759, 9.26, 22.542], [9.593, 4.015, 23.017], [0.464, 0.515, 24.492], [4.492, 7.573, 20.833], [8.48, 9.264, 22.731], [4.829, 2.477, 18.906], [4.146, 9.612, 15.947], [4.342, 7.518, 23.03], [1.714, 9.335, 15.833], [8.16, 7.513, 24.548], [2.905, 4.015, 24.552], [9.842, 9.265, 19.301], [5.717, 4.018, 24.5], [4.403, 4.034, 20.903], [8.158, 4.015, 24.544], [1.755, 9.264, 24.125], [4.697, 5.823, 18.814], [0.463, 7.515, 24.492], [4.774, 9.007, 18.655], [9.763, 7.245, 20.842], [6.009, 5.937, 20.409], [7.271, 9.551, 18.645], [3.371, 4.17, 19.204], [0.506, 5.759, 22.536], [1.585, 3.324, 19.036], [1.756, 5.763, 24.124], [7.012, 5.765, 24.125], [1.529, 2.439, 15.801], [1.792, 8.7, 18.956], [7.115, 0.462, 20.802], [9.593, 0.516, 23.019], [3.228, 9.268, 22.739], [2.904, 0.516, 24.554], [3.229, 5.767, 22.738], [0.503, 2.263, 22.537], [8.159, 0.514, 24.547], [4.344, 0.516, 23.03], [7.11, 7.64, 20.449], [0.478, 9.508, 17.617], [0.646, 2.378, 17.561], [5.849, 9.377, 20.415], [4.345, 4.018, 23.028], [9.868, 0.722, 20.921], [3.376, 7.549, 18.999], [4.867, 1.404, 16.529], [0.505, 9.26, 22.537], [8.476, 2.264, 22.731], [1.757, 2.265, 24.124], [2.902, 7.515, 24.552], [0.378, 5.663, 20.403], [5.621, 5.738, 16.688], [8.065, 8.811, 13.114], [6.076, 9.93, 13.629], [3.169, 1.219, 13.956], [3.88, 3.911, 17.143], [9.461, 3.489, 17.266], [1.908, 0.693, 17.677], [0.552, 3.995, 14.19], [7.314, 5.931, 18.55], [1.975, 5.159, 11.459], [9.856, 0.772, 17.703], [4.626, 0.509, 20.889], [1.506, 10.479, 20.744], [5.874, 9.736, 17.117], [7.978, 2.532, 15.488], [5.343, 8.702, 12.1], [8.526, 7.525, 15.083]]}, "structure_after_r2SCAN": {"cell_angstrom": [10.5, 10.5, 30.0], "elements": "O O Si O O O O O O O Si O O O Si Si O O Si Si O O Si Si O O Si O Si Si O Si Si Si Si Si O Si Si O Si O Si O O O O O Si O O O O O O Si O O O O O O O Si O O Si O O O O O O Hf Hf Hf O O O Hf O O O O O Hf O O O Hf Hf Hf O O O Hf O O O O O Hf O O O O O O O Hf O O O O Hf O Hf O O Hf Hf O O O Hf O O O O O Hf O Hf Hf Hf Hf O Hf O O O Hf O Hf Pb O Pb O O O O Pb O Sc O O Pb Sc Pb O Pb", "tags": "10100010110100101111011010000011100011111111101011110000100000100001011122112221211122111112122221211212212122121111121221112222222111121112222111111111111111111", "positions_angstrom": [[6.103, 6.647, 10.6], [10.096, 2.97, 6.37], [1.113, 8.548, 10.861], [10.276, 7.886, 8.493], [8.275, 9.634, 7.849], [0.673, 5.413, 7.611], [0.204, 4.415, 11.221], [6.567, 9.819, 5.704], [1.246, 6.955, 10.186], [9.532, 2.286, 13.557], [7.968, 6.648, 6.718], [3.334, 7.941, 14.258], [10.433, 0.871, 7.914], [6.603, 4.826, 8.711], [2.929, 8.643, 15.648], [10.237, 1.318, 6.359], [7.05, 1.984, 12.698], [8.918, 0.295, 11.867], [6.334, 3.491, 12.844], [2.702, 7.455, 12.866], [8.426, 7.992, 5.863], [3.618, 2.037, 11.377], [4.87, 3.119, 17.141], [3.906, 7.888, 8.269], [3.794, 6.652, 11.896], [9.047, 0.356, 5.735], [1.273, 0.52, 8.745], [5.052, 3.951, 6.889], [8.095, 9.594, 6.236], [8.754, 8.41, 8.801], [6.197, 4.167, 11.372], [4.905, 7.607, 11.072], [3.135, 2.67, 9.959], [2.573, 0.771, 6.205], [4.541, 2.48, 7.34], [5.128, 10.182, 6.37], [2.31, 8.73, 11.931], [8.653, 1.819, 12.293], [8.85, 9.19, 11.795], [9.361, 8.508, 16.869], [6.788, 5.227, 10.281], [3.061, 7.557, 16.82], [3.43, 2.569, 12.889], [2.837, 4.235, 9.988], [1.527, 6.413, 13.056], [2.347, 10.496, 7.641], [4.843, 3.197, 13.418], [4.578, 6.407, 8.12], [9.43, 4.018, 10.355], [8.803, 2.666, 10.947], [8.329, 8.776, 10.305], [8.39, 5.264, 10.506], [7.896, 7.128, 8.288], [5.435, 1.147, 7.052], [3.135, 2.264, 6.544], [9.962, 4.317, 7.332], [7.192, 4.268, 13.969], [4.354, 2.448, 8.946], [2.32, 7.533, 8.03], [6.473, 6.124, 6.361], [8.878, 5.3, 6.608], [1.109, 0.936, 5.524], [4.157, 8.306, 9.8], [0.96, 6.769, 8.505], [9.624, 3.639, 8.778], [4.681, 8.892, 7.255], [5.628, 5.337, 7.512], [1.809, 1.83, 9.497], [3.78, 10.468, 5.446], [10.315, 8.526, 11.813], [2.312, 3.738, 12.896], [1.075, 9.799, 9.829], [5.584, 6.177, 22.354], [6.838, 2.675, 23.935], [8.284, 4.579, 18.791], [5.924, 2.599, 20.33], [8.307, 6.18, 22.54], [5.584, 2.676, 22.353], [5.546, 0.927, 24.31], [8.518, 7.957, 18.898], [5.545, 7.932, 24.309], [2.113, 6.218, 19.552], [6.248, 3.894, 16.81], [9.67, 6.25, 18.529], [0.292, 4.428, 24.301], [9.423, 7.928, 22.828], [6.563, 8.708, 15.729], [9.491, 4.516, 20.487], [6.791, 4.531, 20.296], [2.743, 1.052, 15.781], [8.466, 0.828, 19.242], [6.84, 9.674, 23.935], [7.549, 2.617, 18.895], [3.059, 2.678, 22.549], [5.587, 9.673, 22.351], [9.421, 4.428, 22.827], [0.292, 0.927, 24.302], [4.306, 7.954, 20.662], [8.308, 9.677, 22.541], [4.672, 2.863, 18.742], [4.014, 9.845, 15.799], [4.171, 7.93, 22.839], [1.575, 9.581, 15.693], [7.988, 7.926, 24.358], [2.733, 4.428, 24.361], [9.655, 9.633, 19.123], [5.545, 4.43, 24.31], [4.247, 4.447, 20.715], [7.986, 4.428, 24.353], [1.583, 9.677, 23.935], [4.52, 6.174, 18.622], [0.291, 7.928, 24.302], [4.592, 9.349, 18.487], [9.578, 7.637, 20.658], [5.828, 6.289, 20.218], [7.099, 9.907, 18.471], [3.199, 4.522, 19.019], [0.334, 6.172, 22.345], [1.426, 3.647, 18.857], [1.585, 6.176, 23.934], [6.84, 6.178, 23.934], [1.392, 2.681, 15.649], [1.593, 9.003, 18.788], [6.949, 0.838, 20.616], [9.422, 0.929, 22.829], [3.056, 9.68, 22.549], [2.732, 0.928, 24.364], [3.057, 6.179, 22.548], [0.331, 2.676, 22.347], [7.988, 0.926, 24.356], [4.172, 0.929, 22.84], [6.912, 8.013, 20.274], [0.28, 9.822, 17.456], [0.494, 2.692, 17.389], [5.67, 9.755, 20.233], [4.173, 4.43, 22.838], [9.695, 1.127, 20.715], [3.191, 7.888, 18.86], [4.655, 1.676, 16.424], [0.333, 9.673, 22.347], [8.304, 2.677, 22.541], [1.585, 2.677, 23.933], [2.731, 7.928, 24.362], [0.205, 6.063, 20.219], [5.335, 6.052, 16.436], [8.008, 8.748, 13.104], [6.028, 9.995, 13.582], [3.056, 1.341, 13.863], [3.674, 4.222, 16.954], [9.312, 3.829, 17.098], [1.713, 0.984, 17.572], [0.369, 4.127, 13.982], [7.143, 6.279, 18.391], [1.975, 5.199, 11.411], [9.67, 1.109, 17.495], [4.455, 0.902, 20.691], [1.348, 10.925, 20.533], [5.728, 9.974, 16.95], [7.849, 2.709, 15.498], [5.347, 8.739, 12.068], [8.36, 7.536, 15.074]]}, "run_times": ["melt and quench of 2 cells with the learned potential PET-MAD, 64 runs (161 atoms): 2,574 to 8,389 s each on 4 vCPUs (AMD EPYC, Intel Xeon).", "r²SCAN relaxation, 128 runs (161 atoms): 114 to 1,259 s each on 16 vCPUs (AMD EPYC, Intel Xeon).", "HSE06 single point, 4 runs (161 atoms): 429 to 962 s each on 16 vCPUs (AMD EPYC, Intel Xeon)."]}